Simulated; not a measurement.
{"formula": "Y0.476Hf0.524NiAl", "space_group": "P-62m", "property": "random alloy", "of": {"alloy": "Y1-xHfxNiAl", "x": 0.524}, "method": {"name": "r²SCAN on a special quasirandom cell of 63 atoms, at 0 K and without the entropy of mixing", "program": "The DFT code, and icet 4.0 for the arrangement", "known_error": "We have no test on such alloys, and in our tests on eight alloys of two metals, the mixing energy missed the measured or fitted one by 17 meV per atom on average, and by 48 in Cu–Au."}, "notes": ["Neither end member was found to have moments, and the cell was calculated without spin.", "The distances are means over each shared site's 11 nearest atoms."], "structure": {"cell": {"a": 6.958, "c": 3.563}, "sites": [[{"Y": 0.476, "Hf": 0.524}, "3f", 0.4151, 0, 0], ["Ni", "1a", 0, 0, 0], ["Ni", "2d", "1/3", "2/3", 0.5], ["Al", "3g", 0.7565, 0, 0.5]], "relaxed_in": "r²SCAN", "starting_structure": "one between the relaxed YNiAl and HfNiAl, both begun in the structure of YNiAl, which is a calculated one from the Materials Project"}, "values": {"mixing_energy_meV_per_atom": 17.6, "interaction_parameter_eV_per_shared_site": 0.212, "formation_energy_eV_per_atom": -0.616, "density_g_per_cm3": 7.39, "volume_Å3_per_atom": 16.6, "volume_above_vegards_law_percent": -0.3, "mean_nearest_neighbour_distances_Å": {"Y–Ni": 2.84, "Y–Al": 3.08, "Hf–Ni": 2.73, "Hf–Al": 3.01}}, "ground_state": {"method": "r²SCAN", "program": "dft", "energy_above_hull_meV_per_atom": 22}, "notes_on_the_results": {"notes": ["Among measured and predicted phases the hull is of HfNiAl (P-62m) and YNiAl (Pnma), and lies 4 meV per atom below the end members in this structure, from which the mixing energy is taken.", "The mixing energy takes the end members on the cell's own k-points, and would be 17.9 meV per atom with them on their usual meshes. In our tests on small cells of metals, the k-points left errors of up to 4 meV per atom in the mixing energy.", "The structure is the supercell's average, in YNiAl's symmetry, and the atoms lie up to 0.22 Å from its sites. A learned potential took the relaxation's first steps, and DFT finished it.", "The formation energy is relative to hcp Hf, hcp Y (ferromagnetic in r²SCAN, unlike the real metal; the moments lower that metal by about 40 meV per Y atom), ferromagnetic fcc Ni and fcc Al."]}, "run_times": {"this_property": ["r²SCAN single point, 5 runs (9 atoms): from 13 s (96 k-points, spin-polarised) to 31 s (637 k-points) on 4 vCPUs (Intel Xeon), summing to 93 s.", "r²SCAN relaxation, 2 runs (9 atoms, 5 steps): 35 s (637 k-points) and 37 s (270 k-points) on 4 vCPUs (Intel Xeon).", "r²SCAN single point with band energies (9 atoms, 360 k-points, bands at 144 k-points): 32 s on 4 vCPUs (Intel Xeon Platinum 8488C).", "The learned potential PET-OMat, first guess at the structure, which DFT may not use (9 atoms): 14 s on 4 vCPUs (AMD EPYC).", "r²SCAN single point, 10 runs: from 10 s (9 atoms, 250 k-points, light settings) to 37 s (18 atoms, 5×5×5 k-mesh, spin-polarised, light settings) on 4 vCPUs (AMD EPYC), summing to 3.4 min.", "r²SCAN single point, 5 runs: from 19 s (9 atoms, 700 k-points) to 4.8 min (63 atoms, 100 k-points) on 16 vCPUs (AMD EPYC), summing to 6.7 min.", "r²SCAN relaxation (9 atoms, 396 k-points, 5 steps): 25 s on 4 vCPUs (AMD EPYC).", "r²SCAN relaxation, 2 runs (5 steps): 15 s (9 atoms, 960 k-points) and 4.0 min (63 atoms, 45 k-points) on 16 vCPUs (AMD EPYC).", "r²SCAN single point with band energies (9 atoms, 432 k-points, bands at 158 k-points): 13 s on 16 vCPUs (AMD EPYC).", "The learned potential PET-MAD, relaxations of the shaken end members, with the choice of their supercell (63 atoms): 32 s on 4 vCPUs (Intel Xeon).", "icet and the learned potential PET-MAD, search for a special quasirandom structure, and its relaxation to start DFT from (63 atoms): 57 s on 4 vCPUs (Intel Xeon).", "Together these used 3.6 vCPU-hours.", "Its runs, timed or not, include those on its pure end members."]}}